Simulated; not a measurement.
{"formula": "KPb2InBr6", "space_group": "R3", "property": "refractive index and optical absorption", "method": {"name": "r²SCAN+rVV10 by independent particles, moved to HSE06's gap, without excitons, local fields, phonons or spin–orbit coupling", "program": "dft", "known_error": "In our tests on 54 crystals with direct gaps over 1.2 eV, it missed the refractive index measured below the gap by 3% on average, while Abbe numbers were about a quarter too high, and absorption near the edge was often only half the measured."}, "notes": ["The onsets share the error of HSE06's gap. In our tests on 56 compounds of Tl, Pb or Bi, HSE06 without spin–orbit coupling missed the measured gap by 0.5 eV on average, and was usually too wide.", "If this is a halide perovskite, its gap with the coupling is far too narrow: in our tests by 0.5 eV with germanium, and in static cubic cells by 1.1 to 2.1 with tin and 1.5 with lead.", "Coordinates of k are in the reciprocal axes of the conventional cell.", "The remaining notes are on the crystal's structure and ground state.", "Without spin–orbit coupling, the gap in r²SCAN+rVV10 of a halide of Tl or Pb is typically about 10% too narrow.", "With spin–orbit coupling a gap in r²SCAN+rVV10 is usually too narrow, so it needn't be nearer the real one than the gap without."], "caution": "Some of these results are doubtful; see the notes after them.", "structure": {"cell": {"a": 8.115, "c": 19.519}, "sites": [["K", "3a", 0, 0, 0], ["Pb", "3a", 0, 0, 0.2189], ["Pb", "3a", 0, 0, 0.7176], ["In", "3a", 0, 0, 0.499], ["Br", "9b", 0.066, 0.3657, 0.2865], ["Br", "9b", 0.0735, 0.7169, 0.7909]], "relaxed_in": "r²SCAN+rVV10", "starting_structure": "a calculated one from the Alexandria database"}, "values": {"refractive_index_at_long_wavelengths": 2.1, "electronic_permittivity": 4.39, "refractive_index_at_589_nm": 2.22, "refractive_index_at_589_nm_by_polarisation": {"across c": 2.24, "along c": 2.18}, "birefringence_at_long_wavelengths": 0.047, "birefringence_at_589_nm": 0.055, "abbe_number": 11, "onset_of_direct_absorption_at_1_per_μm_eV": 3.39, "onset_above_band_gap_eV": 0.12, "onset_of_direct_absorption_at_10_per_μm_eV": 3.55, "direct_absorption_at_589_nm_per_μm": 0, "efficiency_of_an_ideal_solar_cell_0.5_μm_thick_by_direct_absorption_percent": 1.6}, "ground_state": {"method": "r²SCAN+rVV10", "program": "dft", "energy_above_hull_meV_per_atom": 60, "magnetic_order": "none"}, "notes_on_the_results": {"notes": ["Every transition is moved up by 0.36 eV, which makes the least direct gap 3.39 eV, as in HSE06. The band gap in HSE06 is 3.27 eV, and without phonons nothing is absorbed between the two.", "The transition across r²SCAN+rVV10's least direct gap, at a point near k = (0.04, 0, 0.04), is allowed: its Kane energy 2|p|²/m is 1.37 eV, as a mean over polarisations (1.8 across c and 0.52 along c). Another strong transition lies only 0.07 eV higher, and isn't counted.", "The polarisations' onsets lie close together: their spread, from where one reaches 1 per μm to where all do, is 0.01 eV.", "Up to 10 eV, the mean ε₂, smoothed by 0.1 eV, has a peak of 8.7 at 5.3 eV.", "Spin–orbit coupling, which is left out, narrows the least direct gap by 1.15 eV, and may move the onsets by as much. The Abbe number would be lower, with the edge so near to blue light. A solar cell's efficiency could be far from this one."]}, "run_times": {"this_property": ["HSE06 single point with band energies (10 atoms, 3×3×3 k-mesh, bands at 6 k-points): 43 s on 16 vCPUs (Intel Xeon).", "r²SCAN+rVV10 single point with independent-particle optics (10 atoms, 4×4×4 k-mesh, 109 bands, k·p interpolation between the k-points): 1.8 min on 4 vCPUs (Intel Xeon).", "r²SCAN+rVV10 single point with independent-particle optics (10 atoms, 4×4×4 k-mesh, 1 k-point for the optics, 26 empty bands): 87 s on 4 vCPUs (Intel Xeon).", "Together these used 24 vCPU-minutes."]}}